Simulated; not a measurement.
{"formula": "TiCoIrSn", "space_group": "F-43m", "property": "relaxed structure and formation energy", "method": {"name": "r²SCAN", "program": "dft", "known_error": "On alloys and other crystals with few anions or none in our tests, it missed measured formation enthalpies by 0.05 eV per atom and volumes by 1.5% on average. Its competing phases and elements may have used any of our builds. Put on one zero, their energies agreed within 0.13 meV per atom in nine of ten, but about one magnetic run in fifty ended in another state."}, "notes": ["A learned potential took the relaxation's first steps, and DFT finished it. No distortion of lower symmetry was looked for, except any that an order of spins or orbitals brings, so the crystal may be unstable against one.", "The values with spin–orbit coupling rest on a further run, with no atom moved and the spins started along c. All the others leave it out.", "The hull is built from a list of measured and predicted phases of these elements, in the same method. Most of those were relaxed by a learned potential and then loosely by DFT, which in a few left the potential's cell as it was.", "In our tests the cohesive energies of 22 transition metals missed by 0.4 eV per atom on average, and a compound carries its elements' errors in proportion.", "Our list of phases has no other structure of this formula, so none was compared.", "r²SCAN puts the magnetic metals Cr, Fe and Co too low in energy beside many of their compounds, so one that has been made can seem unstable, most of all where that element is among its competing phases. In our tests, the formation energies of CoSb, Co₂P, Zr₂Co, HfCo₂, FeGe, FeSi and Cr₃Si lay about 0.1 to 0.2 eV per atom above measured ones, but those of Pt's alloys with Cr or Fe (CrPt₃, FePt, FePt₃ and Fe₃Pt) lay about as far below.", "r²SCAN can choose the wrong magnetic order, or give one to a crystal that really has none."], "caution": "Some of these results are doubtful; see the notes after them.", "structure": {"cell": {"a": 6.241}, "sites": [["Ti", "4a", 0, 0, 0], ["Co", "4c", 0.25, 0.25, 0.25], ["Ir", "4d", 0.75, 0.75, 0.75], ["Sn", "4b", 0.5, 0.5, 0.5]], "relaxed_in": "r²SCAN", "before_relaxation": {"source": "a calculated one from the Alexandria database", "space_group": "I-4m2", "cell": {"a": 4.073, "c": 7.286}, "sites": [["Ti", "2a", 0, 0, 0], ["Co", "2c", 0, 0.5, 0.25], ["Ir", "2d", 0, 0.5, 0.75], ["Sn", "2b", 0, 0, 0.5]]}}, "values": {"formation_energy_eV_per_atom": -0.543, "energy_above_hull_meV_per_atom": 1, "cohesive_energy_eV_per_atom": 5.49, "band_gap_eV": 0.27, "gap_is_direct": false, "least_direct_gap_eV": 1.04, "density_g_per_cm3": 11.41, "volume_Å3_per_atom": 15.19, "magnetic_order": "ferromagnetic", "kind_of_order_is_decided_in_this_method": true, "net_moment_μB_per_formula_unit": 2.0, "formation_energy_with_spin_orbit_eV_per_atom": -0.534, "band_gap_with_spin_orbit_eV": 0.32, "dimensions_of_bonding": 3, "is_polar": false, "nearest_neighbours_Å": {"Co–Sn": 2.7, "Ti–Co": 2.7, "Ti–Ir": 2.7}, "neighbours": {"Ti": "4 Co at 2.70 Å, 4 Ir at 2.70 Å and 6 Sn at 3.12 Å", "Co": "4 Ti at 2.70 Å, 4 Sn at 2.70 Å and 6 Ir at 3.12 Å", "Ir": "4 Ti at 2.70 Å, 4 Sn at 2.70 Å and 6 Co at 3.12 Å", "Sn": "4 Co at 2.70 Å, 4 Ir at 2.70 Å and 6 Ti at 3.12 Å"}, "lowest_mixture_of_other_formulas": [{"formula": "TiIrSn", "space_group": "Cm", "share_of_atoms": 0.75, "formation_energy_eV_per_atom": -0.726, "structure_is_by_analogy": true}, {"formula": "Co", "share_of_atoms": 0.25}], "energy_above_that_mixture_meV_per_atom": 1}, "notes_on_the_results": {"notes": ["The crystal's relaxation moved far from the starting structure.", "The crystal's relaxation began in space group I-4m2 with 4 atoms in the primitive cell, and ended within 0.03 Å of the higher symmetry of space group F-43m.", "The formation energy is relative to ω-Ti (lower in r²SCAN than its usual form), ferromagnetic fcc Co (lower in r²SCAN than its usual form), fcc Ir and grey Sn.", "The band gap is indirect, from a point near k = (0.4, 0.4, 0) to X. Both edges of the gap belong to the majority spin. The least direct gap within one spin lies at a point near k = (0.62, 0.62, 0). Here k is in the reciprocal axes of the conventional cell.", "Calculated moments can open a gap as narrow as this crystal's in one that is really a metal, as r²SCAN's do in TaSe₂, though a real gap may also be wider."]}, "run_times": {"relaxation_and_ground_state": ["The learned potential PET-OMat, first guess at the structure, which DFT may not use (4 atoms): 8 s on 4 vCPUs (AMD EPYC).", "r²SCAN single point, 16 runs: from 6 s (4 atoms, 192 k-points, light settings) to 51 s (16 atoms, 64 k-points, spin-polarised, light settings) on 4 vCPUs (Intel Xeon), summing to 5.5 min.", "r²SCAN relaxation, 3 runs (4 atoms, spin-polarised): from 22 s (7×7×7 k-mesh, 3 steps) to 44 s (9×9×9 k-mesh, 8 steps) on 4 vCPUs (Intel Xeon), summing to 90 s.", "r²SCAN relaxation, 5 runs (spin-polarised): from 8 s (8 atoms, 160 k-points, 4 steps) to 43 s (16 atoms, 192 k-points, 2 steps) on 16 vCPUs, summing to 2.1 min.", "r²SCAN single point with band energies, 4 runs (4 atoms, spin-polarised): from 11 s (192 k-points, bands at 14 k-points) to 31 s (600 k-points, bands at 164 k-points) on 4 vCPUs (Intel Xeon), summing to 84 s.", "r²SCAN+SOC single point with band energies (4 atoms, 192 k-points, bands at 14 k-points): 24 s on 4 vCPUs (Intel Xeon).", "Together these used 70 vCPU-minutes."]}}